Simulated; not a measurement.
{"formula": "NaCeS2", "space_group": "R-3m", "property": "electric field gradients and quadrupole couplings", "method": {"name": "r²SCAN", "program": "dft", "known_error": "In our tests on 74 crystals, none a known magnet or with a U, 83 quadrupole couplings lay typically 10% from the measured ones, but small ones can be far off, and in four salts with nearly degenerate d orbitals Fe's Mössbauer splittings were mostly 1.6 to 3 times too large."}, "notes": ["The gradients are for atoms at rest. Vzz is the tensor's principal value of largest size. A coupling is the size of eQVzz/h, for the isotope's tabulated quadrupole moment Q (Stone, IAEA, INDC(NDS)-0833, 2021).", "Spin–orbit coupling is left out, which can move the gradients at and beside Ce. In our tests it moved some heavy elements' by next to nothing, and Bi's in Bi₂Se₃ by over half.", "The gradients are those of the magnetic state, whose order, uneven filling of the orbitals or slight distortion can give a site a gradient or an asymmetry that the structure's symmetry forbids. Where it makes a site's atoms differ, the largest is given. An NQR line leaves out the hyperfine field of that order, which would split it.", "The remaining notes are on the crystal's structure and ground state.", "r²SCAN leaves the 4f electron of trivalent Ce at the Fermi level, which can make an insulator a metal. A partly filled 4f shell has several states in r²SCAN, and a calculation can end in one that is up to 0.1 eV per atom above the lowest.", "r²SCAN can choose the wrong magnetic order, or give one to a crystal that really has none."], "caution": "The crystal's structure or ground state is in some doubt; see the notes after the results.", "structure": {"cell": {"a": 4.17, "c": 19.843}, "sites": [["Na", "3a", 0, 0, 0], ["Ce", "3b", 0, 0, 0.5], ["S", "6c", 0, 0, 0.245]], "relaxed_in": "r²SCAN", "starting_structure": "a calculated one from the Materials Project"}, "values": {"sites": {"Na": {"Vzz_1e21_V_per_m2": -0.011, "asymmetry": 0.0, "Vzz_axis": "along c", "isotope": "23Na", "quadrupole_coupling_size_MHz": 0.028, "highest_NQR_line_MHz": 0.014}, "Ce": {"Vzz_1e21_V_per_m2": null}, "S": {"Vzz_1e21_V_per_m2": 0.085, "asymmetry": 0.0, "isotope": "33S", "quadrupole_coupling_size_MHz": 0.143, "highest_NQR_line_MHz": 0.071}}}, "ground_state": {"method": "r²SCAN", "program": "dft", "energy_above_hull_meV_per_atom": 0, "magnetic_order": "ferromagnetic", "kind_of_order_is_decided_in_this_method": false}, "notes_on_the_results": {"notes": ["In 10²¹ V/m², Vzz comes out as +4.21 (asymmetry 0.00) at Ce. That isn't given as a value, since the f shell may be partly filled, and this calculation can't be relied on for which of its orbitals are filled.", "The remaining notes are on the crystal's structure and ground state.", "Learned potentials relaxed some other structures of this formula and put them higher, and DFT didn't calculate them, so one may still be lower.", "The magnetic order is undecided, since the lowest states are too close to rank with confidence.", "The gap depends on the order: in r²SCAN and on the same k-points, another state, with opposed spins and no net moment, has a gap that is 0.06 eV wider.", "Beside the open 4f shell of trivalent Ce, the gap in r²SCAN usually opens at the 4f levels, and one of this size was typically a third of HSE06's in our tests."]}, "run_times": {"this_property": ["r²SCAN single point with electric field gradients (4 atoms, 512 k-points, spin-polarised): 35 s on 4 vCPUs (Intel Xeon)."]}}